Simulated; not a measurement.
{"formula": "BaIrSn3", "space_group": "I4mm", "property": "surface energy and work function", "of": {"face": "(0 0 1)", "terminations": ["half a plane of Ba, with Sn at 0.84 Å beneath it as cut", "half a plane of Ba, with Ir at 1.74 Å beneath it as cut"]}, "method": {"name": "r²SCAN on a slab", "program": "dft", "known_error": "In our r²SCAN tests, work functions were 0.2 eV too low on average and up to 0.7 (37 faces of 16 crystals), and five elements' mean surface energies within 21% of measurement; compounds' are untested."}, "notes": ["The surface stress is rough: in our test on one face of a metal, it went from 0.8 to 1.9 N/m with the mesh and the thickness.", "The cut leaves half of one plane on each side, and a face that ends in a whole plane can have very different values.", "The cut breaks 25.1 Ba–Sn (3.56 to 3.71 Å), 10.4 Ba–Ir (3.83 to 3.87 Å) and 4.2 Ir–Sn (2.58 Å) bonds per nm², for the two new faces together.", "The slab's two sides differ, so its energy and stress are their means, and any pair of numbers is in the order of the terminations.", "The slab is bare and stoichiometric. A learned potential (PET-OMat) chose its cut and starting positions, from which r²SCAN relaxed it, with its middle held. A reconstruction may have been missed, and no other thickness was tried.", "The values leave out spin–orbit coupling."], "structure": {"cell": {"a": 4.892, "c": 11.143}, "sites": [["Ba", "2a", 0, 0, 0], ["Ir", "2a", 0, 0, 0.3438], ["Sn", "2a", 0, 0, 0.5754], ["Sn", "4b", 0, 0.5, 0.2494]], "relaxed_in": "r²SCAN", "starting_structure": "a calculated one, made by putting other elements into a structure from the Materials Project or the Crystallography Open Database and relaxing it with the learned potential PET-OMat", "slab": {"atoms": 30, "thickness_A": 16.7, "surface_cell": {"a": 6.92, "b": 6.92, "gamma": 90.0}}}, "values": {"mean_surface_energy_J_per_m2": 1.04, "work_function_eV": [2.72, 1.93], "mean_tensile_surface_stress_averaged_over_directions_N_per_m": 0.3, "outer_atoms_move_out_from_slab_middle_A": [{"Ba": -0.16}, {"Ba": -0.36}]}, "ground_state": {"method": "r²SCAN", "program": "dft", "energy_above_hull_meV_per_atom": 0, "magnetic_order": "none"}, "notes_on_the_results": {"notes": ["Another cut of this face gives 1.05 J/m², as the mean of its two sides."]}, "run_times": {"this_property": ["The learned potential PET-OMat, first guess at the structure, which DFT may not use (5 atoms): 10 s on 4 vCPUs (AMD EPYC).", "The learned potential PET-OMat, screening and relaxations of candidate slabs, 3 runs (at most 112 atoms): from 28 s (1 face) to 2.6 min (12 faces) on 16 vCPUs, summing to 3.6 min.", "r²SCAN relaxation in a fixed cell, 5 runs (cell with vacuum): from 27 s (15 atoms, 64 k-points, 5 steps) to 2.2 min (30 atoms, 24 k-points, 7 steps) on 16 vCPUs, summing to 6.2 min.", "r²SCAN single point, 8 runs: from 28 s (15 atoms, 144 k-points, cell with vacuum) to 93 s (30 atoms, 54 k-points, cell with vacuum) on 16 vCPUs (Intel Xeon), summing to 8.6 min.", "r²SCAN single point, 2 runs (5 atoms): 21 s (12×12×12 k-mesh) and 78 s (2,160 k-points) on 4 vCPUs (Intel Xeon).", "Together these used 5.0 vCPU-hours.", "These runs were for 5 cuts of its faces together."]}}